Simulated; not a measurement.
{"material": "amorphous P₀.₇Ga₀.₃O₁.₈₉N₀.₂₁ on 4H-SiC", "family": "amorphous insulators on GaN and silicon carbide", "design": {"channel": "4H-SiC", "host": "P", "guest": "Ga", "share": 0.3, "nitrogen": 0.1}, "what": "one periodic stack of amorphous P₀.₇Ga₀.₃O₁.₈₉N₀.₂₁ and 4H-SiC(0001), with two interfaces", "formula": "Ga10C120H24N8O75P24Si120", "method": "Quenched from the melt with the learned potential PET-MAD, and partly relaxed in r²SCAN with the channel's inner planes held. The barriers use this stack's line-up, HSE06 edges for the channel, and dielectric-dependent PBE0 edges for the vibrating glass. The channel is two mirrored halves, whose backs are capped with hydrogen and face each other across a gap.", "check_against_measurements": {"summary": "Barriers for holes were compared with 18 photoemission values from three groups, mostly of simple oxides on GaN. A change of insulator within one group's values was 0.63 eV off, against 1.03 eV for predicting no change, but among the metal oxides alone it was hardly better than predicting no change. Barriers for electrons failed the same check (1.6 eV off, no better than no change), and oxynitrides, the interface's own dipole and the other properties are unchecked.", "properties": {"barrier for holes": {"bar": "missed, with an error in a change of 0.63 eV, where 0.5 was allowed and predicting no change gives 1.03", "least_change_taken_as_resolved": "0.65 eV"}}, "failed": {"barrier for electrons": "an error in a change of 1.63 eV, against a bar of 0.50 and 1.60 for predicting no change"}}, "known_limit": "Against 12 measured cases on GaN and SiC, ten of this method's conduction edges were within about 0.8 eV, as often high as low. MgO's was about 3 eV too low, and that of an oxide of Al and Ti 1.5 eV too high. So a change in the barrier for electrons between insulators was no better than predicting none.", "caveats": ["By our own rule, a cell is partly crystallised if its cations' strongest Bragg peak is over half a perfect crystal's. Glassy ones have 0.15 to 0.4 of it, and some lie between.", "The hybrid's gaps of these glasses can miss those of real films by about 2 eV either way. Silica's is 9.9 eV against a measured 8.9 (Afanas'ev and Stesmans, 2000), and MgO's barriers on GaN are 2.3 eV for holes and 0.1 for electrons, against a measured 1.2 and 2.8 (Supardan and colleagues, 2019)."], "quench_ps": 13.8, "partly_crystallised": false, "strongest_bragg_peak_of_the_cations": 0.239, "barriers_ev": {"electrons": 3.078, "holes": 1.707}, "r2scan_gap_at_one_k_point_ev": 0.761, "largest_force_left_ev_angstrom": 0.107, "structure_from_learned_potential": {"lattice_angstrom": [[9.228, 5.328, 0.0], [-9.228, 5.328, 0.0], [0.0, 0.0, 47.436]], "sites_fractional": [["Si", 0.9992, 0.5022, 0.5792], ["Si", 0.1703, 0.8414, 0.5775], ["Si", 0.9958, 0.9957, 0.5791], ["Si", 0.1628, 0.3331, 0.5777], ["Si", 0.3345, 0.6656, 0.5768], ["Si", 0.332, 0.1744, 0.5759], ["Si", 0.4999, 0.504, 0.5748], ["Si", 0.661, 0.8284, 0.5775], ["Si", 0.4958, 0.0046, 0.5767], ["Si", 0.6684, 0.3382, 0.5792], ["Si", 0.83, 0.6642, 0.5798], ["Si", 0.8286, 0.1677, 0.5792], ["C", 0.1686, 0.6708, 0.566], ["C", 0.3328, 0.0056, 0.5634], ["C", 0.1597, 0.165, 0.5647], ["C", 0.3293, 0.4989, 0.5633], ["C", 0.4982, 0.8363, 0.5648], ["C", 0.502, 0.3378, 0.564], ["C", 0.6659, 0.6695, 0.5631], ["C", 0.8295, 0.9992, 0.5669], ["C", 0.6647, 0.168, 0.5655], ["C", 0.8344, 0.5004, 0.5647], ["C", 0.0, 0.8338, 0.5656], ["C", 0.9955, 0.3327, 0.5653], ["Si", 0.1666, 0.6672, 0.5251], ["Si", 0.3331, 0.0008, 0.524], ["Si", 0.1648, 0.1659, 0.5247], ["Si", 0.3323, 0.4996, 0.524], ["Si", 0.4997, 0.8336, 0.5245], ["Si", 0.5012, 0.3346, 0.5244], ["Si", 0.6671, 0.6672, 0.5242], ["Si", 0.8329, 0.9999, 0.5253], ["Si", 0.6668, 0.1675, 0.525], ["Si", 0.8334, 0.5, 0.5252], ["Si", 1.0, 0.8333, 0.5252], ["Si", 0.9984, 0.3329, 0.5251], ["C", 0.1667, 0.5, 0.5115], ["C", 0.3333, 0.8333, 0.5115], ["C", 0.1667, 1.0, 0.5115], ["C", 0.3333, 0.3333, 0.5115], ["C", 0.5, 0.6667, 0.5115], ["C", 0.5, 0.1667, 0.5115], ["C", 0.6667, 0.5, 0.5115], ["C", 0.8333, 0.8333, 0.5115], ["C", 0.6667, 1.0, 0.5115], ["C", 0.8333, 0.3333, 0.5115], ["C", 0.0, 0.6667, 0.5115], ["C", 0.0, 0.1667, 0.5115], ["Si", 0.1667, 0.5, 0.4716], ["Si", 0.3333, 0.8333, 0.4716], ["Si", 0.1667, 1.0, 0.4716], ["Si", 0.3333, 0.3333, 0.4716], ["Si", 0.5, 0.6667, 0.4716], ["Si", 0.5, 0.1667, 0.4716], ["Si", 0.6667, 0.5, 0.4716], ["Si", 0.8333, 0.8333, 0.4716], ["Si", 0.6667, 1.0, 0.4716], ["Si", 0.8333, 0.3333, 0.4716], ["Si", 0.0, 0.6667, 0.4716], ["Si", 0.0, 0.1667, 0.4716], ["C", 0.1667, 0.6667, 0.4583], ["C", 0.3333, 0.0, 0.4583], ["C", 0.1667, 0.1667, 0.4583], ["C", 0.3333, 0.5, 0.4583], ["C", 0.5, 0.8333, 0.4583], ["C", 0.5, 0.3333, 0.4583], ["C", 0.6667, 0.6667, 0.4583], ["C", 0.8333, 0.0, 0.4583], ["C", 0.6667, 0.1667, 0.4583], ["C", 0.8333, 0.5, 0.4583], ["C", 0.0, 0.8333, 0.4583], ["C", 0.0, 0.3333, 0.4583], ["Si", 0.1667, 0.6667, 0.4185], ["Si", 0.3333, 0.0, 0.4185], ["Si", 0.1667, 0.1667, 0.4185], ["Si", 0.3333, 0.5, 0.4185], ["Si", 0.5, 0.8333, 0.4185], ["Si", 0.5, 0.3333, 0.4185], ["Si", 0.6667, 0.6667, 0.4185], ["Si", 0.8333, 0.0, 0.4185], ["Si", 0.6667, 0.1667, 0.4185], ["Si", 0.8333, 0.5, 0.4185], ["Si", 0.0, 0.8333, 0.4185], ["Si", 0.0, 0.3333, 0.4185], ["C", 1.0, 0.5, 0.4053], ["C", 0.1667, 0.8333, 0.4053], ["C", 0.0, 0.0, 0.4053], ["C", 0.1667, 0.3333, 0.4053], ["C", 0.3333, 0.6667, 0.4053], ["C", 0.3333, 0.1667, 0.4053], ["C", 0.5, 0.5, 0.4053], ["C", 0.6667, 0.8333, 0.4053], ["C", 0.5, 1.0, 0.4053], ["C", 0.6667, 0.3333, 0.4053], ["C", 0.8333, 0.6667, 0.4053], ["C", 0.8333, 0.1667, 0.4053], ["Si", 1.0, 0.5, 0.3654], ["Si", 0.1667, 0.8333, 0.3654], ["Si", 0.0, 0.0, 0.3654], ["Si", 0.1667, 0.3333, 0.3654], ["Si", 0.3333, 0.6667, 0.3654], ["Si", 0.3333, 0.1667, 0.3654], ["Si", 0.5, 0.5, 0.3654], ["Si", 0.6667, 0.8333, 0.3654], ["Si", 0.5, 1.0, 0.3654], ["Si", 0.6667, 0.3333, 0.3654], ["Si", 0.8333, 0.6667, 0.3654], ["Si", 0.8333, 0.1667, 0.3654], ["C", 0.1667, 0.6667, 0.3521], ["C", 0.3333, 0.0, 0.3521], ["C", 0.1667, 0.1667, 0.3521], ["C", 0.3333, 0.5, 0.3521], ["C", 0.5, 0.8333, 0.3521], ["C", 0.5, 0.3333, 0.3521], ["C", 0.6667, 0.6667, 0.3521], ["C", 0.8333, 0.0, 0.3521], ["C", 0.6667, 0.1667, 0.3521], ["C", 0.8333, 0.5, 0.3521], ["C", 0.0, 0.8333, 0.3521], ["C", 0.0, 0.3333, 0.3521], ["H", 0.1667, 0.6667, 0.3295], ["H", 0.3333, 0.0, 0.3295], ["H", 0.1667, 0.1667, 0.3295], ["H", 0.3333, 0.5, 0.3295], ["H", 0.5, 0.8333, 0.3295], ["H", 0.5, 0.3333, 0.3295], ["H", 0.6667, 0.6667, 0.3295], ["H", 0.8333, 0.0, 0.3295], ["H", 0.6667, 0.1667, 0.3295], ["H", 0.8333, 0.5, 0.3295], ["H", 0.0, 0.8333, 0.3295], ["H", 0.0, 0.3333, 0.3295], ["Si", 0.0021, 0.5058, 0.9995], ["Si", 0.1664, 0.8314, 0.0007], ["Si", 0.0045, 0.0034, 0.0019], ["Si", 0.166, 0.3275, 0.0011], ["Si", 0.3382, 0.6628, 0.0003], ["Si", 0.3293, 0.1668, 0.0006], ["Si", 0.4944, 0.4961, 0.0015], ["Si", 0.671, 0.841, 0.0012], ["Si", 0.504, 0.0004, 0.0005], ["Si", 0.6646, 0.3351, 0.997], ["Si", 0.8399, 0.6684, 0.9991], ["Si", 0.8318, 0.1674, 0.0006], ["C", 0.1714, 0.667, 0.0131], ["C", 0.3351, 0.0002, 0.0116], ["C", 0.1676, 0.1665, 0.0157], ["C", 0.3299, 0.4965, 0.0147], ["C", 0.5009, 0.8329, 0.0137], ["C", 0.4998, 0.332, 0.0127], ["C", 0.6686, 0.6683, 0.0106], ["C", 0.8372, 0.0039, 0.0142], ["C", 0.6667, 0.17, 0.0129], ["C", 0.8322, 0.4992, 0.0124], ["C", 0.0012, 0.8342, 0.0138], ["C", 0.0, 0.3355, 0.0114], ["Si", 0.1676, 0.6665, 0.0531], ["Si", 0.3336, 1.0, 0.0528], ["Si", 0.1671, 0.1669, 0.0543], ["Si", 0.3322, 0.4991, 0.0538], ["Si", 0.4999, 0.8332, 0.0535], ["Si", 0.5002, 0.3328, 0.0529], ["Si", 0.6675, 0.6672, 0.0525], ["Si", 0.8341, 0.0009, 0.0537], ["Si", 0.6667, 0.168, 0.0529], ["Si", 0.8326, 0.4993, 0.0526], ["Si", 1.0, 0.8332, 0.0534], ["Si", 0.9998, 0.334, 0.0527], ["C", 0.1667, 0.5, 0.0662], ["C", 0.3333, 0.8333, 0.0662], ["C", 0.1667, 1.0, 0.0662], ["C", 0.3333, 0.3333, 0.0662], ["C", 0.5, 0.6667, 0.0662], ["C", 0.5, 0.1667, 0.0662], ["C", 0.6667, 0.5, 0.0662], ["C", 0.8333, 0.8333, 0.0662], ["C", 0.6667, 1.0, 0.0662], ["C", 0.8333, 0.3333, 0.0662], ["C", 0.0, 0.6667, 0.0662], ["C", 0.0, 0.1667, 0.0662], ["Si", 0.1667, 0.5, 0.1062], ["Si", 0.3333, 0.8333, 0.1062], ["Si", 0.1667, 1.0, 0.1062], ["Si", 0.3333, 0.3333, 0.1062], ["Si", 0.5, 0.6667, 0.1062], ["Si", 0.5, 0.1667, 0.1062], ["Si", 0.6667, 0.5, 0.1062], ["Si", 0.8333, 0.8333, 0.1062], ["Si", 0.6667, 1.0, 0.1062], ["Si", 0.8333, 0.3333, 0.1062], ["Si", 0.0, 0.6667, 0.1062], ["Si", 0.0, 0.1667, 0.1062], ["C", 0.1667, 0.6667, 0.1195], ["C", 0.3333, 0.0, 0.1195], ["C", 0.1667, 0.1667, 0.1195], ["C", 0.3333, 0.5, 0.1195], ["C", 0.5, 0.8333, 0.1195], ["C", 0.5, 0.3333, 0.1195], ["C", 0.6667, 0.6667, 0.1195], ["C", 0.8333, 0.0, 0.1195], ["C", 0.6667, 0.1667, 0.1195], ["C", 0.8333, 0.5, 0.1195], ["C", 0.0, 0.8333, 0.1195], ["C", 0.0, 0.3333, 0.1195], ["Si", 0.1667, 0.6667, 0.1592], ["Si", 0.3333, 0.0, 0.1592], ["Si", 0.1667, 0.1667, 0.1592], ["Si", 0.3333, 0.5, 0.1592], ["Si", 0.5, 0.8333, 0.1592], ["Si", 0.5, 0.3333, 0.1592], ["Si", 0.6667, 0.6667, 0.1592], ["Si", 0.8333, 0.0, 0.1592], ["Si", 0.6667, 0.1667, 0.1592], ["Si", 0.8333, 0.5, 0.1592], ["Si", 0.0, 0.8333, 0.1592], ["Si", 0.0, 0.3333, 0.1592], ["C", 1.0, 0.5, 0.1724], ["C", 0.1667, 0.8333, 0.1724], ["C", 0.0, 0.0, 0.1724], ["C", 0.1667, 0.3333, 0.1724], ["C", 0.3333, 0.6667, 0.1724], ["C", 0.3333, 0.1667, 0.1724], ["C", 0.5, 0.5, 0.1724], ["C", 0.6667, 0.8333, 0.1724], ["C", 0.5, 1.0, 0.1724], ["C", 0.6667, 0.3333, 0.1724], ["C", 0.8333, 0.6667, 0.1724], ["C", 0.8333, 0.1667, 0.1724], ["Si", 1.0, 0.5, 0.2123], ["Si", 0.1667, 0.8333, 0.2123], ["Si", 0.0, 0.0, 0.2123], ["Si", 0.1667, 0.3333, 0.2123], ["Si", 0.3333, 0.6667, 0.2123], ["Si", 0.3333, 0.1667, 0.2123], ["Si", 0.5, 0.5, 0.2123], ["Si", 0.6667, 0.8333, 0.2123], ["Si", 0.5, 1.0, 0.2123], ["Si", 0.6667, 0.3333, 0.2123], ["Si", 0.8333, 0.6667, 0.2123], ["Si", 0.8333, 0.1667, 0.2123], ["C", 0.1667, 0.6667, 0.2256], ["C", 0.3333, 0.0, 0.2256], ["C", 0.1667, 0.1667, 0.2256], ["C", 0.3333, 0.5, 0.2256], ["C", 0.5, 0.8333, 0.2256], ["C", 0.5, 0.3333, 0.2256], ["C", 0.6667, 0.6667, 0.2256], ["C", 0.8333, 0.0, 0.2256], ["C", 0.6667, 0.1667, 0.2256], ["C", 0.8333, 0.5, 0.2256], ["C", 0.0, 0.8333, 0.2256], ["C", 0.0, 0.3333, 0.2256], ["H", 0.1667, 0.6667, 0.2482], ["H", 0.3333, 0.0, 0.2482], ["H", 0.1667, 0.1667, 0.2482], ["H", 0.3333, 0.5, 0.2482], ["H", 0.5, 0.8333, 0.2482], ["H", 0.5, 0.3333, 0.2482], ["H", 0.6667, 0.6667, 0.2482], ["H", 0.8333, 0.0, 0.2482], ["H", 0.6667, 0.1667, 0.2482], ["H", 0.8333, 0.5, 0.2482], ["H", 0.0, 0.8333, 0.2482], ["H", 0.0, 0.3333, 0.2482], ["O", 0.3454, 0.838, 0.6494], ["O", 0.7422, 0.6703, 0.8876], ["P", 0.4986, 0.6566, 0.6252], ["O", 0.6447, 0.354, 0.798], ["P", 0.5084, 0.0545, 0.8365], ["O", 0.8558, 0.2807, 0.7102], ["O", 0.1839, 0.6825, 0.7659], ["Ga", 0.8658, 0.421, 0.88], ["O", 0.6686, 0.3341, 0.6132], ["O", 0.9467, 0.7218, 0.7087], ["P", 0.6415, 0.3442, 0.9273], ["N", 0.6993, 0.1347, 0.6666], ["O", 0.3931, 0.9397, 0.8166], ["O", 0.1631, 0.3338, 0.612], ["P", 0.7029, 0.5818, 0.8608], ["O", 0.4094, 0.4685, 0.7557], ["O", 0.9707, 0.2885, 0.6566], ["O", 0.2859, 0.7955, 0.6993], ["N", 0.5198, 0.505, 0.8607], ["Ga", 0.0695, 0.4943, 0.7895], ["P", 0.5501, 0.1144, 0.7489], ["O", 0.6717, 0.0014, 0.9218], ["O", 0.6954, 0.5827, 0.7316], ["O", 0.047, 0.5178, 0.8643], ["P", 0.7222, 0.2737, 0.7985], ["O", 0.5529, 0.4218, 0.6569], ["Ga", 0.6351, 0.1038, 0.8914], ["O", 0.0312, 0.6886, 0.9204], ["O", 0.0647, 0.5369, 0.7114], ["P", 0.83, 0.1573, 0.6474], ["O", 0.1463, 0.8103, 0.9664], ["O", 0.3582, 0.6561, 0.6124], ["O", 0.2202, 0.4475, 0.7905], ["O", 0.7086, 0.6695, 0.8319], ["P", 0.9336, 0.7122, 0.6752], ["O", 0.8857, 0.3555, 0.8041], ["O", 0.3602, 0.6492, 0.9659], ["P", 0.6725, 0.0092, 0.9527], ["O", 0.8396, 0.4759, 0.7359], ["N", 0.8971, 0.8263, 0.6642], ["P", 0.5342, 0.6072, 0.8338], ["O", 0.4828, 0.1637, 0.8497], ["O", 0.4551, 0.4752, 0.9683], ["O", 0.9962, 0.3833, 0.7552], ["P", 0.1607, 0.1596, 0.952], ["O", 0.8374, 0.5544, 0.6683], ["Ga", 0.5747, 0.3904, 0.7205], ["O", 0.6553, 0.3381, 0.9627], ["O", 0.4941, 0.7394, 0.8896], ["P", 0.3422, 0.9611, 0.6313], ["O", 0.8094, 0.1597, 0.6148], ["P", 0.2262, 0.7323, 0.6706], ["O", 0.9308, 0.7215, 0.7615], ["P", 0.3347, 0.459, 0.7242], ["O", 0.9847, 0.9817, 0.6145], ["O", 0.6445, 0.3095, 0.6945], ["O", 0.1548, 0.1515, 0.9218], ["P", 0.1296, 0.6665, 0.8495], ["O", 0.4389, 0.9681, 0.7595], ["O", 0.8065, 0.1492, 0.9656], ["Ga", 0.3383, 0.8007, 0.7901], ["O", 0.4338, 0.6976, 0.7785], ["N", 0.8157, 0.6634, 0.6139], ["O", 0.1679, 0.6383, 0.818], ["P", 0.4522, 0.7861, 0.863], ["N", 0.4528, 0.4501, 0.7032], ["O", 0.4767, 0.0084, 0.6124], ["O", 0.6051, 0.0854, 0.7188], ["O", 0.0979, 0.0891, 0.6597], ["P", 0.4567, 0.4771, 0.6688], ["O", 0.1872, 0.3364, 0.7231], ["P", 0.9465, 0.4188, 0.7287], ["O", 0.0949, 0.757, 0.6653], ["O", 0.5786, 0.6796, 0.9361], ["O", 0.3339, 0.1846, 0.6093], ["O", 0.2997, 0.369, 0.6588], ["O", 0.6937, 0.1877, 0.7669], ["O", 0.0094, 0.5377, 0.9652], ["O", 0.3366, 0.4894, 0.9225], ["Ga", 0.7226, 0.499, 0.6341], ["O", 0.0172, 0.5053, 0.6131], ["Ga", 0.234, 0.6735, 0.73], ["O", 0.2981, 0.1619, 0.9665], ["Ga", 0.5347, 0.5839, 0.8994], ["N", 0.5368, 0.9635, 0.862], ["O", 0.8369, 0.0133, 0.6521], ["P", 0.698, 0.2031, 0.6953], ["N", 0.4785, 0.717, 0.8352], ["O", 0.3616, 0.6138, 0.7213], ["O", 0.1954, 0.5826, 0.6634], ["O", 0.2026, 0.877, 0.6129], ["Ga", 0.2744, 0.2009, 0.6432], ["P", 0.9578, 0.9697, 0.6472], ["O", 0.5652, 0.1841, 0.9185], ["O", 0.2858, 0.7354, 0.8648], ["P", 0.429, 0.5738, 0.9467], ["P", 0.3777, 0.5366, 0.7824], ["O", 0.3415, 0.0633, 0.653], ["O", 0.0258, 0.0249, 0.9675], ["N", 0.5001, 0.638, 0.6578], ["O", 0.5582, 0.4186, 0.9204], ["O", 0.0688, 0.762, 0.8504], ["O", 0.7691, 0.4883, 0.8566], ["O", 0.8009, 0.2337, 0.8765], ["O", 0.8748, 0.6741, 0.9648], ["O", 0.495, 0.5242, 0.6097], ["P", 0.8557, 0.6382, 0.7368], ["P", 0.0135, 0.6764, 0.9505], ["O", 0.1581, 0.2949, 0.9669], ["O", 0.5318, 0.0004, 0.9658], ["O", 0.6577, 0.1321, 0.8177], ["O", 0.4739, 0.5164, 0.8053], ["O", 0.5004, 0.2246, 0.7435], ["Ga", 0.1113, 0.4388, 0.6354], ["O", 0.6836, 0.8842, 0.9674], ["O", 0.6263, 0.8011, 0.613], ["O", 0.7992, 0.4242, 0.9175]]}, "structure_after_r2scan": {"lattice_angstrom": [[9.228, 5.328, 0.0], [-9.228, 5.328, 0.0], [0.0, 0.0, 47.436]], "sites_fractional": [["Si", 0.9992, 0.4999, 0.579], ["Si", 0.1715, 0.8389, 0.5776], ["Si", 0.9971, 0.9937, 0.5791], ["Si", 0.1646, 0.3321, 0.5777], ["Si", 0.3358, 0.6633, 0.5768], ["Si", 0.3329, 0.172, 0.5761], ["Si", 0.501, 0.5014, 0.5746], ["Si", 0.6618, 0.8259, 0.5775], ["Si", 0.4974, 0.0022, 0.5764], ["Si", 0.6697, 0.3358, 0.5789], ["Si", 0.8315, 0.6622, 0.5795], ["Si", 0.8298, 0.1649, 0.5794], ["C", 0.1695, 0.6687, 0.5661], ["C", 0.3339, 0.0036, 0.5635], ["C", 0.1609, 0.1636, 0.5648], ["C", 0.3309, 0.4973, 0.5631], ["C", 0.4992, 0.8345, 0.5647], ["C", 0.5026, 0.3354, 0.564], ["C", 0.6669, 0.6675, 0.563], ["C", 0.8306, 0.9971, 0.5669], ["C", 0.6662, 0.1658, 0.5653], ["C", 0.8353, 0.4988, 0.5643], ["C", 0.0017, 0.8327, 0.5655], ["C", 0.9963, 0.3305, 0.5654], ["Si", 0.1668, 0.6669, 0.5252], ["Si", 0.3332, 0.0006, 0.5242], ["Si", 0.1648, 0.1656, 0.5249], ["Si", 0.3324, 0.4993, 0.524], ["Si", 0.4998, 0.8333, 0.5246], ["Si", 0.5013, 0.3342, 0.5245], ["Si", 0.6672, 0.667, 0.5243], ["Si", 0.8329, 0.9993, 0.5254], ["Si", 0.6672, 0.1672, 0.525], ["Si", 0.8336, 0.4996, 0.5252], ["Si", 0.0004, 0.8331, 0.5253], ["Si", 0.9983, 0.3323, 0.5253], ["C", 0.1667, 0.5, 0.5115], ["C", 0.3333, 0.8333, 0.5115], ["C", 0.1667, 1.0, 0.5115], ["C", 0.3333, 0.3333, 0.5115], ["C", 0.5, 0.6667, 0.5115], ["C", 0.5, 0.1667, 0.5115], ["C", 0.6667, 0.5, 0.5115], ["C", 0.8333, 0.8333, 0.5115], ["C", 0.6667, 1.0, 0.5115], ["C", 0.8333, 0.3333, 0.5115], ["C", 0.0, 0.6667, 0.5115], ["C", 0.0, 0.1667, 0.5115], ["Si", 0.1667, 0.5, 0.4716], ["Si", 0.3333, 0.8333, 0.4716], ["Si", 0.1667, 1.0, 0.4716], ["Si", 0.3333, 0.3333, 0.4716], ["Si", 0.5, 0.6667, 0.4716], ["Si", 0.5, 0.1667, 0.4716], ["Si", 0.6667, 0.5, 0.4716], ["Si", 0.8333, 0.8333, 0.4716], ["Si", 0.6667, 1.0, 0.4716], ["Si", 0.8333, 0.3333, 0.4716], ["Si", 0.0, 0.6667, 0.4716], ["Si", 0.0, 0.1667, 0.4716], ["C", 0.1667, 0.6667, 0.4583], ["C", 0.3333, 0.0, 0.4583], ["C", 0.1667, 0.1667, 0.4583], ["C", 0.3333, 0.5, 0.4583], ["C", 0.5, 0.8333, 0.4583], ["C", 0.5, 0.3333, 0.4583], ["C", 0.6667, 0.6667, 0.4583], ["C", 0.8333, 0.0, 0.4583], ["C", 0.6667, 0.1667, 0.4583], ["C", 0.8333, 0.5, 0.4583], ["C", 0.0, 0.8333, 0.4583], ["C", 0.0, 0.3333, 0.4583], ["Si", 0.1667, 0.6667, 0.4185], ["Si", 0.3333, 0.0, 0.4185], ["Si", 0.1667, 0.1667, 0.4185], ["Si", 0.3333, 0.5, 0.4185], ["Si", 0.5, 0.8333, 0.4185], ["Si", 0.5, 0.3333, 0.4185], ["Si", 0.6667, 0.6667, 0.4185], ["Si", 0.8333, 0.0, 0.4185], ["Si", 0.6667, 0.1667, 0.4185], ["Si", 0.8333, 0.5, 0.4185], ["Si", 0.0, 0.8333, 0.4185], ["Si", 0.0, 0.3333, 0.4185], ["C", 1.0, 0.5, 0.4053], ["C", 0.1667, 0.8333, 0.4053], ["C", 0.0, 0.0, 0.4053], ["C", 0.1667, 0.3333, 0.4053], ["C", 0.3333, 0.6667, 0.4053], ["C", 0.3333, 0.1667, 0.4053], ["C", 0.5, 0.5, 0.4053], ["C", 0.6667, 0.8333, 0.4053], ["C", 0.5, 1.0, 0.4053], ["C", 0.6667, 0.3333, 0.4053], ["C", 0.8333, 0.6667, 0.4053], ["C", 0.8333, 0.1667, 0.4053], ["Si", 1.0, 0.5, 0.3654], ["Si", 0.1667, 0.8333, 0.3654], ["Si", 0.0, 0.0, 0.3654], ["Si", 0.1667, 0.3333, 0.3654], ["Si", 0.3333, 0.6667, 0.3654], ["Si", 0.3333, 0.1667, 0.3654], ["Si", 0.5, 0.5, 0.3654], ["Si", 0.6667, 0.8333, 0.3654], ["Si", 0.5, 1.0, 0.3654], ["Si", 0.6667, 0.3333, 0.3654], ["Si", 0.8333, 0.6667, 0.3654], ["Si", 0.8333, 0.1667, 0.3654], ["C", 0.1667, 0.6667, 0.3521], ["C", 0.3333, 0.0, 0.3521], ["C", 0.1667, 0.1667, 0.3521], ["C", 0.3333, 0.5, 0.3521], ["C", 0.5, 0.8333, 0.3521], ["C", 0.5, 0.3333, 0.3521], ["C", 0.6667, 0.6667, 0.3521], ["C", 0.8333, 0.0, 0.3521], ["C", 0.6667, 0.1667, 0.3521], ["C", 0.8333, 0.5, 0.3521], ["C", 0.0, 0.8333, 0.3521], ["C", 0.0, 0.3333, 0.3521], ["H", 0.1667, 0.6667, 0.3295], ["H", 0.3333, 0.0, 0.3295], ["H", 0.1667, 0.1667, 0.3295], ["H", 0.3333, 0.5, 0.3295], ["H", 0.5, 0.8333, 0.3295], ["H", 0.5, 0.3333, 0.3295], ["H", 0.6667, 0.6667, 0.3295], ["H", 0.8333, 0.0, 0.3295], ["H", 0.6667, 0.1667, 0.3295], ["H", 0.8333, 0.5, 0.3295], ["H", 0.0, 0.8333, 0.3295], ["H", 0.0, 0.3333, 0.3295], ["Si", 0.0019, 0.5049, 0.9994], ["Si", 0.1662, 0.8308, 0.0003], ["Si", 0.0039, 0.0028, 0.0015], ["Si", 0.1655, 0.3274, 0.0009], ["Si", 0.338, 0.6622, 0.0001], ["Si", 0.3287, 0.1664, 0.0], ["Si", 0.4938, 0.495, 0.0011], ["Si", 0.6705, 0.8397, 0.001], ["Si", 0.5037, 0.9997, 0.0002], ["Si", 0.6646, 0.3342, 0.9969], ["Si", 0.8393, 0.6676, 0.9988], ["Si", 0.8315, 0.1666, 0.0004], ["C", 0.1714, 0.6666, 0.013], ["C", 0.3349, 0.9999, 0.0113], ["C", 0.1672, 0.1659, 0.0155], ["C", 0.3298, 0.4962, 0.0146], ["C", 0.5004, 0.8322, 0.0136], ["C", 0.4995, 0.3312, 0.0125], ["C", 0.6683, 0.6673, 0.0106], ["C", 0.837, 0.003, 0.0141], ["C", 0.6665, 0.1693, 0.0129], ["C", 0.832, 0.4986, 0.0124], ["C", 0.001, 0.8339, 0.0135], ["C", 0.9997, 0.335, 0.0114], ["Si", 0.1677, 0.6664, 0.0529], ["Si", 0.3336, 0.9999, 0.0526], ["Si", 0.167, 0.1668, 0.054], ["Si", 0.332, 0.4989, 0.0536], ["Si", 0.4997, 0.833, 0.0532], ["Si", 0.4999, 0.3325, 0.0527], ["Si", 0.6674, 0.6669, 0.0524], ["Si", 0.8342, 0.0008, 0.0535], ["Si", 0.6666, 0.1678, 0.0528], ["Si", 0.8325, 0.4992, 0.0524], ["Si", 0.9999, 0.8332, 0.0531], ["Si", 0.9997, 0.3338, 0.0526], ["C", 0.1667, 0.5, 0.0662], ["C", 0.3333, 0.8333, 0.0662], ["C", 0.1667, 1.0, 0.0662], ["C", 0.3333, 0.3333, 0.0662], ["C", 0.5, 0.6667, 0.0662], ["C", 0.5, 0.1667, 0.0662], ["C", 0.6667, 0.5, 0.0662], ["C", 0.8333, 0.8333, 0.0662], ["C", 0.6667, 1.0, 0.0662], ["C", 0.8333, 0.3333, 0.0662], ["C", 0.0, 0.6667, 0.0662], ["C", 0.0, 0.1667, 0.0662], ["Si", 0.1667, 0.5, 0.1062], ["Si", 0.3333, 0.8333, 0.1062], ["Si", 0.1667, 1.0, 0.1062], ["Si", 0.3333, 0.3333, 0.1062], ["Si", 0.5, 0.6667, 0.1062], ["Si", 0.5, 0.1667, 0.1062], ["Si", 0.6667, 0.5, 0.1062], ["Si", 0.8333, 0.8333, 0.1062], ["Si", 0.6667, 1.0, 0.1062], ["Si", 0.8333, 0.3333, 0.1062], ["Si", 0.0, 0.6667, 0.1062], ["Si", 0.0, 0.1667, 0.1062], ["C", 0.1667, 0.6667, 0.1195], ["C", 0.3333, 0.0, 0.1195], ["C", 0.1667, 0.1667, 0.1195], ["C", 0.3333, 0.5, 0.1195], ["C", 0.5, 0.8333, 0.1195], ["C", 0.5, 0.3333, 0.1195], ["C", 0.6667, 0.6667, 0.1195], ["C", 0.8333, 0.0, 0.1195], ["C", 0.6667, 0.1667, 0.1195], ["C", 0.8333, 0.5, 0.1195], ["C", 0.0, 0.8333, 0.1195], ["C", 0.0, 0.3333, 0.1195], ["Si", 0.1667, 0.6667, 0.1592], ["Si", 0.3333, 0.0, 0.1592], ["Si", 0.1667, 0.1667, 0.1592], ["Si", 0.3333, 0.5, 0.1592], ["Si", 0.5, 0.8333, 0.1592], ["Si", 0.5, 0.3333, 0.1592], ["Si", 0.6667, 0.6667, 0.1592], ["Si", 0.8333, 0.0, 0.1592], ["Si", 0.6667, 0.1667, 0.1592], ["Si", 0.8333, 0.5, 0.1592], ["Si", 0.0, 0.8333, 0.1592], ["Si", 0.0, 0.3333, 0.1592], ["C", 1.0, 0.5, 0.1724], ["C", 0.1667, 0.8333, 0.1724], ["C", 0.0, 0.0, 0.1724], ["C", 0.1667, 0.3333, 0.1724], ["C", 0.3333, 0.6667, 0.1724], ["C", 0.3333, 0.1667, 0.1724], ["C", 0.5, 0.5, 0.1724], ["C", 0.6667, 0.8333, 0.1724], ["C", 0.5, 1.0, 0.1724], ["C", 0.6667, 0.3333, 0.1724], ["C", 0.8333, 0.6667, 0.1724], ["C", 0.8333, 0.1667, 0.1724], ["Si", 1.0, 0.5, 0.2123], ["Si", 0.1667, 0.8333, 0.2123], ["Si", 0.0, 0.0, 0.2123], ["Si", 0.1667, 0.3333, 0.2123], ["Si", 0.3333, 0.6667, 0.2123], ["Si", 0.3333, 0.1667, 0.2123], ["Si", 0.5, 0.5, 0.2123], ["Si", 0.6667, 0.8333, 0.2123], ["Si", 0.5, 1.0, 0.2123], ["Si", 0.6667, 0.3333, 0.2123], ["Si", 0.8333, 0.6667, 0.2123], ["Si", 0.8333, 0.1667, 0.2123], ["C", 0.1667, 0.6667, 0.2256], ["C", 0.3333, 0.0, 0.2256], ["C", 0.1667, 0.1667, 0.2256], ["C", 0.3333, 0.5, 0.2256], ["C", 0.5, 0.8333, 0.2256], ["C", 0.5, 0.3333, 0.2256], ["C", 0.6667, 0.6667, 0.2256], ["C", 0.8333, 0.0, 0.2256], ["C", 0.6667, 0.1667, 0.2256], ["C", 0.8333, 0.5, 0.2256], ["C", 0.0, 0.8333, 0.2256], ["C", 0.0, 0.3333, 0.2256], ["H", 0.1667, 0.6667, 0.2482], ["H", 0.3333, 0.0, 0.2482], ["H", 0.1667, 0.1667, 0.2482], ["H", 0.3333, 0.5, 0.2482], ["H", 0.5, 0.8333, 0.2482], ["H", 0.5, 0.3333, 0.2482], ["H", 0.6667, 0.6667, 0.2482], ["H", 0.8333, 0.0, 0.2482], ["H", 0.6667, 0.1667, 0.2482], ["H", 0.8333, 0.5, 0.2482], ["H", 0.0, 0.8333, 0.2482], ["H", 0.0, 0.3333, 0.2482], ["O", 0.3535, 0.8338, 0.6495], ["O", 0.7511, 0.6679, 0.8882], ["P", 0.4998, 0.6511, 0.6251], ["O", 0.6533, 0.3486, 0.7975], ["P", 0.5166, 0.0487, 0.8365], ["O", 0.8658, 0.273, 0.7104], ["O", 0.1903, 0.6708, 0.7662], ["Ga", 0.8751, 0.4213, 0.8806], ["O", 0.6735, 0.3315, 0.6127], ["O", 0.9532, 0.7104, 0.7083], ["P", 0.6453, 0.3421, 0.9273], ["N", 0.7064, 0.1302, 0.6669], ["O", 0.4035, 0.9341, 0.8163], ["O", 0.1674, 0.3368, 0.6118], ["P", 0.7126, 0.5806, 0.8613], ["O", 0.4203, 0.4634, 0.756], ["O", 0.9778, 0.2816, 0.656], ["O", 0.2942, 0.7884, 0.6996], ["N", 0.5291, 0.5021, 0.8613], ["Ga", 0.0783, 0.4841, 0.7896], ["P", 0.5562, 0.1051, 0.7492], ["O", 0.6743, 0.9991, 0.9218], ["O", 0.7066, 0.5733, 0.7323], ["O", 0.0567, 0.5165, 0.8649], ["P", 0.7301, 0.2677, 0.7984], ["O", 0.5703, 0.4258, 0.6573], ["Ga", 0.6426, 0.1022, 0.891], ["O", 0.0304, 0.6863, 0.9203], ["O", 0.0778, 0.5265, 0.7118], ["P", 0.8356, 0.151, 0.6476], ["O", 0.1461, 0.8088, 0.966], ["O", 0.3608, 0.6525, 0.6122], ["O", 0.2299, 0.4389, 0.7909], ["O", 0.7169, 0.6668, 0.8323], ["P", 0.9428, 0.7053, 0.6749], ["O", 0.8936, 0.3496, 0.8038], ["O", 0.3604, 0.6481, 0.9656], ["P", 0.6726, 0.0071, 0.9526], ["O", 0.8544, 0.4696, 0.7367], ["N", 0.9016, 0.816, 0.6635], ["P", 0.5428, 0.6028, 0.8343], ["O", 0.4887, 0.1564, 0.8497], ["O", 0.4526, 0.472, 0.9679], ["O", 0.006, 0.3706, 0.7555], ["P", 0.1583, 0.16, 0.9516], ["O", 0.8559, 0.5483, 0.6667], ["Ga", 0.5818, 0.3823, 0.7212], ["O", 0.6555, 0.3351, 0.9626], ["O", 0.5042, 0.7353, 0.8897], ["P", 0.3489, 0.9552, 0.6313], ["O", 0.8117, 0.1522, 0.6151], ["P", 0.2341, 0.7284, 0.6709], ["O", 0.9463, 0.7183, 0.7609], ["P", 0.3465, 0.4549, 0.7246], ["O", 0.9872, 0.9778, 0.6145], ["O", 0.6571, 0.307, 0.6952], ["O", 0.1522, 0.1558, 0.9214], ["P", 0.1398, 0.6633, 0.8496], ["O", 0.4451, 0.958, 0.7591], ["O", 0.8061, 0.1475, 0.9654], ["Ga", 0.3409, 0.7866, 0.7915], ["O", 0.4406, 0.6898, 0.7785], ["N", 0.8232, 0.6626, 0.6135], ["O", 0.1781, 0.6314, 0.8183], ["P", 0.4617, 0.7817, 0.8633], ["N", 0.4652, 0.4473, 0.7034], ["O", 0.4816, 0.0038, 0.612], ["O", 0.6136, 0.0787, 0.719], ["O", 0.1038, 0.078, 0.6598], ["P", 0.4676, 0.4726, 0.6689], ["O", 0.1993, 0.3325, 0.723], ["P", 0.959, 0.4102, 0.7292], ["O", 0.1071, 0.7594, 0.6655], ["O", 0.5806, 0.6762, 0.9365], ["O", 0.3338, 0.1804, 0.6095], ["O", 0.3123, 0.3597, 0.6591], ["O", 0.7001, 0.1794, 0.7672], ["O", 0.0091, 0.5363, 0.965], ["O", 0.3378, 0.4891, 0.9221], ["Ga", 0.7345, 0.4987, 0.6335], ["O", 0.0134, 0.501, 0.6131], ["Ga", 0.2457, 0.6673, 0.7304], ["O", 0.2955, 0.1605, 0.9659], ["Ga", 0.5431, 0.5796, 0.9], ["N", 0.5483, 0.9592, 0.8618], ["O", 0.8435, 0.0075, 0.6523], ["P", 0.7076, 0.198, 0.6961], ["N", 0.4848, 0.7109, 0.8352], ["O", 0.3741, 0.6098, 0.7213], ["O", 0.1991, 0.5787, 0.6627], ["O", 0.2087, 0.8729, 0.6131], ["Ga", 0.2817, 0.1905, 0.6444], ["P", 0.9625, 0.9618, 0.6473], ["O", 0.5701, 0.1832, 0.918], ["O", 0.2964, 0.7344, 0.8648], ["P", 0.4291, 0.5724, 0.9464], ["P", 0.3872, 0.5295, 0.7829], ["O", 0.3525, 0.0598, 0.6529], ["O", 0.0241, 0.0245, 0.967], ["N", 0.5011, 0.6301, 0.6575], ["O", 0.5616, 0.4163, 0.9203], ["O", 0.0806, 0.76, 0.8494], ["O", 0.7804, 0.4888, 0.8566], ["O", 0.8101, 0.2339, 0.877], ["O", 0.8745, 0.6727, 0.9645], ["O", 0.4975, 0.5203, 0.6095], ["P", 0.8669, 0.6298, 0.737], ["P", 0.0131, 0.6747, 0.9504], ["O", 0.1557, 0.2946, 0.9666], ["O", 0.5319, 0.9988, 0.9654], ["O", 0.6666, 0.1281, 0.8181], ["O", 0.4854, 0.5122, 0.8057], ["O", 0.5054, 0.2143, 0.7435], ["Ga", 0.1101, 0.4367, 0.6348], ["O", 0.6827, 0.8817, 0.9672], ["O", 0.6272, 0.7956, 0.6128], ["O", 0.8031, 0.4231, 0.9178]]}, "definitions": "The barrier for holes is the channel's valence edge less the insulator's, and that for electrons is the insulator's conduction edge less the channel's. By our own rule, the glass's valence edge passes over one filled level for every 20 anions, which in oxides usually puts it 0.2 to 0.7 eV under the highest, and with nitrogen can put it further. Its conduction edge passes over up to as many empty levels that are spread over fewer than ten atoms.", "run_times": ["r²SCAN and HSE06 on the channel's crystal (8 atoms): 8 s on 16 vCPUs (Intel Xeon).", "melt, quench and vibrations of the glass with PET-MAD, 6 runs (115 atoms): 1,122 to 2,436 s each on 4 vCPUs (AMD EPYC, Intel Xeon).", "r²SCAN relaxation of the glass in the DFT code, 6 runs (115 atoms): 440 to 986 s each on 16 vCPUs (Intel Xeon).", "levels of the glass in the DFT code, once with HSE06 and twice with dielectric-dependent PBE0, 6 runs (115 atoms): 444 to 763 s each on 16 vCPUs (Intel Xeon).", "melt and quench of the insulator on the channel with PET-MAD, 10 runs (285 atoms): 775 to 1,311 s each on 16 vCPUs (AMD EPYC, Intel Xeon).", "r²SCAN relaxation of the stack in the DFT code, 10 runs (381 atoms): 299 to 1,140 s each on 16 vCPUs (Intel Xeon)."]}